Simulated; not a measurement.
{"formula": "CaNi2Sb", "space_group": "R-3m", "property": "optical response and colour of a metal", "method": {"name": "r²SCAN", "program": "dft", "known_error": "In our tests on 21 metals, its reflectance near 633 nm missed the measured one by 4 percentage points in the median, but by 19 to 28 in copper, TiN and AuAl₂, and in an earlier test by 38 in VN."}, "notes": ["The spectrum is that of independent particles, without local fields or spin–orbit coupling. The free electrons' damping isn't calculated, but taken as 0.1 eV. The transitions between bands are smeared by 0.1 eV, and their lifetimes, which would smooth peaks and dips, are left out.", "A reflectance is a flat surface's at normal incidence, and the colour is that of its mirror reflection in daylight. They and ε are means over polarisations. The film is free-standing and has that mean ε, and the sunlight is AM1.5G. The sphere is far smaller than the wavelength, and a value for a range is a mean over photon energy. The dip is the lowest clear local minimum from 390 to 750 nm, and its place is only rough.", "The lowest plasmon is taken as the first energy at which ε₁ rises through zero with an ε₂ under 2, or under 5 if that zero is sharp. The strongest peak of energy loss can lie far higher. Over 8 eV ε₁ often grazes zero, so the plasmon can be many eV wide, and another zero could have counted. Its energy hasn't been tested against measurement."], "structure": {"cell": {"a": 4.288, "c": 14.661}, "sites": [["Ca", "3a", 0, 0, 0], ["Ni", "6c", 0, 0, 0.1915], ["Sb", "3b", 0, 0, 0.5]], "relaxed_in": "r²SCAN", "starting_structure": "a calculated one from the Alexandria database"}, "values": {"unscreened_plasma_energy_of_free_electrons_eV": 4.63, "least_unscreened_plasma_energy_over_polarisations_eV": 1.88, "polarisation_of_plasmon_and_onset": "across c", "lowest_plasmon_eV": 13.1, "interband_onset_eV": null, "reflectance_percent": {"450 nm": 45, "550 nm": 40, "633 nm": 42, "650 nm": 43}, "permittivity_at_633_nm": {"ε1": 0.61, "ε2": 10}, "dip_in_reflectance": {"wavelength_nm": 520, "reflectance_percent": 39}, "interband_ε2": {"0.5 eV": 34, "0.75 eV": 17, "1 eV": 8.7, "1.25 eV": 15, "1.5 eV": 14, "2 eV": 10, "3 eV": 6.6, "5 eV": 5.7}, "colour_CIELAB": {"L*": 70, "a*": 4, "b*": -3, "C*": 5}, "sunlight_absorbed_by_an_opaque_piece_percent": 46, "daylight_through_a_10_nm_film_percent": 41, "width_of_hyperbolic_range_eV": 0.5, "absorption_of_a_small_sphere_in_water_um2_per_um3": {"400 to 700 nm": 26, "700 to 1350 nm": 8.3}, "mean_interband_ε2_from_800_to_2500_nm": 16}, "ground_state": {"method": "r²SCAN", "program": "dft", "energy_above_hull_meV_per_atom": 137, "magnetic_order": "none"}, "notes_on_the_results": {"notes": ["The free electrons' plasma energy is 4.63 eV (5.5 across c and 1.9 along c). The plasmon is given for light polarised across c, where the crystal conducts best. That polarisation's ε₁ first rises through zero at 2.22 eV, but with an ε₂ of 8.0 that is too damped to count as a plasmon. The lowest zero that is sharp, or has little loss, is the plasmon at 13.10 eV.", "Up to 8 eV, the mean ε₂ of the transitions between bands has local peaks of 35 at 0.5 eV, 15 at 1.4 eV, 6.2 at 4.5 eV and 7.8 at 6.9 eV. For light polarised across c, the ε₂ of the transitions between bands is already over 1 at 0.3 eV, the lowest energy that is looked at, so no onset is given. A clear window, in which it stays under 1 just above the plasmon, is looked for only where the plasmon lies under 5 eV.", "At 633 nm, by axis, ε is −0.84 + 8.6i across c and 3.5 + 14i along c.", "Between 0.5 and 5 eV, a small sphere of it in water absorbs with its most prominent peak at 3.28 eV, where its cross-section for each volume is 44 μm² per μm³ and ε is −0.43 + 6.5i for the polarisation that absorbs most. The sphere's plasmon needs ε₁ near −3.5 and a small ε₂.", "From 0.77 eV to 1.27 eV the crystal is hyperbolic: ε₁ is negative for one polarisation and positive for another, and in both larger in size than ε₂. The loss matters least at 0.93 eV, where ε is −32 + 15i across c and 13 + 6.1i along c. Its lower end is set by the positive ε₁, and just beyond it ε is 8.4 + 8.6i along c. Its upper end is set by the positive ε₁, and just beyond it ε is 21 + 21i along c."]}, "run_times": {"this_property": ["r²SCAN single point with independent-particle optics (4 atoms, 700 k-points, 175-point k-mesh for the optics, 70 bands, k·p interpolation between the k-points): 41 s on 4 vCPUs (Intel Xeon)."]}}